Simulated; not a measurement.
{"formula": "Sr3Zn9In2", "space_group": "Immm", "property": "optical response and colour of a metal", "method": {"name": "r²SCAN", "program": "dft", "known_error": "In our tests on 21 metals, its reflectance near 633 nm missed the measured one by 4 percentage points in the median, but by 19 to 28 in copper, TiN and AuAl₂, and in an earlier test by 38 in VN."}, "notes": ["The spectrum is that of independent particles, without local fields or spin–orbit coupling. The free electrons' damping isn't calculated, but taken as 0.1 eV. The transitions between bands are smeared by 0.1 eV, and their lifetimes, which would smooth peaks and dips, are left out.", "A reflectance is a flat surface's at normal incidence, and the colour is that of its mirror reflection in daylight. They and ε are means over polarisations. The film is free-standing and has that mean ε, and the sunlight is AM1.5G. The sphere is far smaller than the wavelength, and a value for a range is a mean over photon energy.", "The lowest plasmon is taken as the first energy at which ε₁ rises through zero with an ε₂ under 2, or under 5 if that zero is sharp. The strongest peak of energy loss can lie far higher. Over 8 eV ε₁ often grazes zero, so the plasmon can be many eV wide, and another zero could have counted. Its energy hasn't been tested against measurement."], "structure": {"cell": {"a": 4.562, "b": 9.392, "c": 13.8}, "sites": [["Sr", "2a", 0, 0, 0], ["Sr", "4i", 0, 0, 0.2955], ["Zn", "2d", 0.5, 0, 0.5], ["Zn", "8l", 0, 0.2786, 0.1429], ["Zn", "8l", 0, 0.3607, 0.334], ["In", "4h", 0, 0.1956, 0.5]], "relaxed_in": "r²SCAN", "starting_structure": "a guess, made by putting other elements into a known structure and scaling its cell"}, "values": {"unscreened_plasma_energy_of_free_electrons_eV": 4.4, "least_unscreened_plasma_energy_over_polarisations_eV": 4.06, "polarisation_of_plasmon_and_onset": "along a", "lowest_plasmon_eV": 11.27, "interband_onset_eV": null, "reflectance_percent": {"450 nm": 67, "550 nm": 69, "633 nm": 68, "650 nm": 69}, "permittivity_at_633_nm": {"ε1": -12, "ε2": 22}, "interband_ε2": {"0.5 eV": 88, "0.75 eV": 59, "1 eV": 47, "1.25 eV": 37, "1.5 eV": 30, "2 eV": 21, "3 eV": 9.4, "5 eV": 3.9}, "plasmonic_quality_−ε1/ε2_at_633_nm": 0.58, "colour_CIELAB": {"L*": 86, "a*": -1, "b*": 1, "C*": 2}, "sunlight_absorbed_by_an_opaque_piece_percent": 29, "daylight_through_a_10_nm_film_percent": 20, "width_of_hyperbolic_range_eV": 0.0, "absorption_of_a_small_sphere_in_water_um2_per_um3": {"400 to 700 nm": 15, "700 to 1350 nm": 3.7}, "mean_interband_ε2_from_800_to_2500_nm": 50}, "ground_state": {"method": "r²SCAN", "program": "dft", "energy_above_hull_meV_per_atom": 90, "magnetic_order": "none"}, "notes_on_the_results": {"notes": ["The free electrons' plasma energy is 4.40 eV (4.7 along a, 4.1 along b and 4.4 along c). The plasmon is given for light polarised along a, where the crystal conducts best. With the transitions between bands, the lowest plasmon lies at 11.27 eV, where that polarisation's ε₁ rises through zero and ε₂, with the free electrons' part, is 0.57.", "For light polarised along a, the ε₂ of the transitions between bands is already over 1 at 0.3 eV, the lowest energy that is looked at, so no onset is given. A clear window, in which it stays under 1 just above the plasmon, is looked for only where the plasmon lies under 5 eV.", "At 633 nm, depending on the polarisation, it reflects 66% along a, 71% along b and 68% along c, a contrast of 5 points.", "The absorption of a small sphere of it in water has no strong, clear peak between 0.5 and 5 eV, but rises to 137 μm² per μm³ by 5 eV. The sphere's plasmon needs ε₁ near −3.5 and a small ε₂."]}, "run_times": {"this_property": ["r²SCAN single point with independent-particle optics (14 atoms, 288 k-points, 144-point k-mesh for the optics, 183 bands, k·p interpolation between the k-points): 86 s on 16 vCPUs (Intel Xeon)."]}}